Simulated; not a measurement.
{"formula": "TlV2Br6", "space_group": "C2/m", "property": "band gap", "method": {"name": "HSE06, without phonons or spin–orbit coupling", "program": "dft", "known_error": "In our tests on 44 magnetic insulators of 3d metals, HSE06 missed the measured gap, mostly an edge of absorption, by 0.7 eV on average, and was usually too wide."}, "notes": ["The least direct gap is taken within one spin.", "Spin–orbit coupling, which is left out, may narrow or close this gap.", "In our tests on 202 insulators with thallium, it took 0.15 eV off the gap in the median, and up to 1.0.", "HSE06 can hold up moments and open a false gap in a compound that is really a metal, as many with one d electron or a mixed valence are.", "HSE06 with spin–orbit coupling isn't set up here for magnets.", "Coordinates of k are in the reciprocal axes of the conventional cell.", "The remaining notes are on the crystal's structure and ground state.", "r²SCAN+U+rVV10 can choose the wrong magnetic order, or give one to a crystal that really has none.", "With a U, an order of the d orbitals can distort a crystal far more than it really does."], "caution": "Some of these results are doubtful; see the notes after them.", "values": {"band_gap_eV": 0.91, "gap_type": "indirect", "valence_top_at": "zone-boundary point k = (0.5, 0.5, 0)", "conduction_bottom_at": "zone-boundary point k = (0, 1, 0.5)", "least_direct_gap_eV": 1.04, "least_direct_gap_at": "zone-boundary point k = (0, 1, 0.5)", "band_gap_with_spin_orbit_eV": null, "sizes_of_the_largest_moments_within_atomic_spheres_μB": {"V": 2.52}}, "structure": {"cell": {"a": 6.761, "b": 11.636, "c": 6.967, "beta": 90.99}, "sites": [["Tl", "2a", 0, 0, 0], ["V", "4h", 0, 0.3318, 0.5], ["Br", "4i", 0.3785, 0, 0.2839], ["Br", "8j", 0.1894, 0.1865, 0.713]], "relaxed_in": "r²SCAN+U+rVV10 (U = 1 eV on V)", "starting_structure": "a calculated one from the Alexandria database"}, "ground_state": {"method": "r²SCAN+U+rVV10", "program": "dft", "energy_above_hull_meV_per_atom": 38, "band_gap_eV": 0.0, "band_gap_with_spin_orbit_eV": 0.0, "magnetic_order": "ferromagnetic", "kind_of_order_is_decided_in_this_method": false}, "notes_on_the_results": {"notes": ["Both edges belong to the majority spin.", "HSE06's state is the lower of two that were found with the d or f orbitals filled differently, by 15 meV per atom.", "The structure was relaxed as a metal's, since r²SCAN+U+rVV10 leaves it no gap.", "The remaining notes are on the crystal's structure and ground state.", "The crystal's relaxation began in space group P-31m with 9 atoms in the primitive cell, and didn't keep that symmetry.", "The magnetic order is undecided, since the lowest states are too close to rank with confidence.", "The crystal comes out as a metal with its U, which suits insulators: a U favours moments, and an order of charges or orbitals that would open a gap can be missed."]}, "run_times": {"this_property": ["HSE06 single point with band energies, 3 runs (9 atoms, 63 k-points, spin-polarised): from 77 s (bands at 7 k-points) to 2.2 min (bands at 10 k-points) on 16 vCPUs (Intel Xeon), summing to 4.8 min.", "PBEsol+U single point, 2 runs (9 atoms, 12 k-points, spin-polarised): 8 to 11 s each on 4 vCPUs (Intel Xeon).", "PBEsol+U search for the lowest filling of the orbitals (9 atoms, 12 k-points, spin-polarised, light settings): 1.8 min on 4 vCPUs (Intel Xeon).", "Together these used 86 vCPU-minutes."]}}